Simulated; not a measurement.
{"formula": "BaTbAgS3", "space_group": "C2/m", "property": "electric field gradients and quadrupole couplings", "method": {"name": "r²SCAN+rVV10", "program": "our DFT code", "known_error": "In our tests on 74 crystals, 83 quadrupole couplings of various elements lay typically 10% from the measured ones, and within 25% four times in five, though small ones can be far off."}, "notes": ["The gradients are for atoms at rest. Vzz is the tensor's principal value of largest size. A coupling is the size of eQVzz/h, for the isotope's tabulated quadrupole moment Q (Stone, IAEA, INDC(NDS)-0833, 2021). A site's number counts its element's sites in the structure's order.", "Any hyperfine field from the 4f moments of Tb is left out.", "The remaining notes are on the crystal's structure and ground state.", "A real form can lie above another if it is made at high pressure or temperature. DFT can also misrank two forms, as r²SCAN puts rutile above anatase, and hcp Co above bcc.", "Tb is calculated as trivalent, with its 4f electrons held in the core, so their moment and levels are left out. Its PAW file is pslibrary's, regenerated with an added f projector that was set by agreement with VASP.", "r²SCAN+rVV10 puts Cu's and Ag's filled d levels too high, so such a compound's gap is typically 0.6 to 1.1 eV too narrow, and can close."], "caution": "Some of these results are doubtful; see the notes after them.", "values": {"sites": {"Ag": {"Vzz_1e21_V_per_m2": -5.51, "asymmetry": 0.35}, "Ba": {"Vzz_1e21_V_per_m2": 4.13, "asymmetry": 0.85, "isotope": "137Ba", "quadrupole_coupling_size_MHz": 23.6, "highest_NQR_line_MHz": 13.1}, "Tb": {"Vzz_1e21_V_per_m2": null}, "S1": {"Vzz_1e21_V_per_m2": 9.98, "asymmetry": 0.04, "Vzz_axis": "towards a neighbouring Ag", "isotope": "33S", "quadrupole_coupling_size_MHz": 16.8, "highest_NQR_line_MHz": 8.38}, "S2": {"Vzz_1e21_V_per_m2": -5.72, "asymmetry": 0.12, "Vzz_axis": "along a (towards a neighbouring Tb)", "isotope": "33S", "quadrupole_coupling_size_MHz": 9.59, "highest_NQR_line_MHz": 4.81}, "S3": {"Vzz_1e21_V_per_m2": -0.66, "asymmetry": 0.1, "Vzz_axis": "at 61° to its shortest bond (to Tb)", "isotope": "33S", "quadrupole_coupling_size_MHz": 1.1, "highest_NQR_line_MHz": 0.553}, "S4": {"Vzz_1e21_V_per_m2": 3.01, "asymmetry": 0.53, "Vzz_axis": "towards a neighbouring Ag", "isotope": "33S", "quadrupole_coupling_size_MHz": 5.05, "highest_NQR_line_MHz": 2.64}}}, "structure": {"cell": {"a": 17.476, "b": 4.049, "c": 8.521, "beta": 102.96}, "sites": [["Ag", "4i", 0.0196, 0, 0.7099], ["Ba", "4i", 0.3649, 0, 0.929], ["Tb", "4i", 0.3364, 0, 0.4178], ["S", "2a", 0, 0, 0], ["S", "2d", 0, 0.5, 0.5], ["S", "4i", 0.1736, 0, 0.368], ["S", "4i", 0.1768, 0, 0.8058]], "relaxed_in": "r²SCAN+rVV10", "starting_structure": "a calculated one from the Materials Project"}, "ground_state": {"method": "r²SCAN+rVV10", "program": "our DFT code", "energy_above_hull_meV_per_atom": 21, "magnetic_order_without_4f_moments": "none"}, "notes_on_the_results": {"notes": ["In 10²¹ V/m², Vzz comes out as −3.94 (asymmetry 0.40) at Tb. That isn't given as a value, since the 4f electrons are frozen as a round shell, which leaves out their own gradient.", "By Löwdin's projections, S1's p orbital along the axis of Vzz holds 1.55 electrons, and the two across it 1.65 each on average; S2's p orbital along the axis of Vzz holds 1.66 electrons, and the two across it 1.64 each on average; S4's p orbital along the axis of Vzz holds 1.60 electrons, and the two across it 1.61 each on average. These counts move charge from anions to cations, so they compare only between sites with like neighbours, and to about 0.03 electron. In our tests an imbalance of under 0.2 electron followed the gradient poorly.", "Where the asymmetry is near 1, Vzz's sign and axis say little.", "The remaining notes are on the crystal's structure and ground state.", "The crystal lies 21 meV per atom above another structure of this formula, one from OQMD in space group Cmcm."]}, "run_times": {"this_property": ["Our DFT code, r²SCAN+rVV10 single point with electric field gradients (12 atoms, 162 k-points): 8 s on 16 vCPUs (AMD EPYC).", "Our DFT code, r²SCAN+rVV10 single point (12 atoms, 162 k-points): 16 s on 16 vCPUs (AMD EPYC).", "Together these used 6.4 vCPU-minutes."]}}